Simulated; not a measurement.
{"formula": "CuPSe4", "space_group": "C2/c", "property": "electronic permittivity and Born charges", "method": {"name": "HSE06 perturbation theory, with the ions held, on the structure from r²SCAN+rVV10", "program": "dft", "known_error": "In our tests of HSE06 on 19 crystals without moments, the electronic permittivity was typically 2% from the measured one, and at worst 35% too low."}, "notes": ["The indices and the reflectance, at normal incidence, hold well below the gap and above the vibrations, and the polarisability is by Clausius and Mossotti's relation. A single permittivity is a mean over directions, and the single index and the reflectance follow from the mean electronic permittivity. The principal indices are listed lowest first, and the birefringence is their spread.", "Tensors have x along a and y in the plane of a and b, and a Born tensor is that of the atom at its site's listed position, with a row for each direction of the field. An element's sites are numbered in the structure's order.", "The structure's stability wasn't tested in HSE06.", "The remaining notes are on the crystal's structure and ground state.", "r²SCAN+rVV10 puts Cu's and Ag's filled d levels too high, so such a compound's gap is typically 0.6 to 1.1 eV too narrow, and can close."], "caution": "Some of these results are doubtful; see the notes after them.", "structure": {"cell": {"a": 12.777, "b": 9, "c": 5.842, "beta": 105.59}, "sites": [["Cu", "4c", 0.25, 0.25, 0], ["P", "4e", 0, 0.7482, 0.25], ["Se", "8f", 0.0992, 0.3743, 0.0601], ["Se", "8f", 0.1354, 0.1288, 0.6717]], "relaxed_in": "r²SCAN+rVV10", "starting_structure": "a calculated one from the Alexandria database"}, "values": {"electronic_permittivity": 7.87, "refractive_index": 2.81, "principal_refractive_indices": [2.333, 2.515, 3.441], "birefringence": 1.107, "reflectance_below_the_gap": 0.225, "electronic_polarisability_Å3_per_formula_unit": 26.9, "electronic_permittivity_tensor": [[11.1, 0, 2.03], [0, 6.33, 0], [2.03, 0, 6.17]], "born_charges_e": [{"site": "Cu", "mean": 0.14, "tensor": [[0.43, 0.36, 0.05], [-0.03, -0.12, -0.05], [0.09, -0.22, 0.1]]}, {"site": "P", "mean": 2.53, "tensor": [[5.29, 0, 2.13], [0, 0.92, 0], [2.52, 0, 1.37]]}, {"site": "Se1", "mean": -0.72, "tensor": [[-1.73, 0.26, -0.1], [0.21, -0.25, 0.29], [-0.61, 0.31, -0.18]]}, {"site": "Se2", "mean": -0.61, "tensor": [[-1.14, -0.25, -0.99], [-0.24, -0.15, 0.38], [-0.69, 0.26, -0.56]]}]}, "ground_state": {"method": "r²SCAN+rVV10", "program": "dft", "energy_above_hull_meV_per_atom": 45, "magnetic_order": "none"}, "notes_on_the_results": {"notes": ["Those differ slightly, which adds to the error of any difference between the runs, and can by itself fail a check.", "The field's first k-mesh was too coarse, so HSE06's response is from a finer one.", "Where the gap without exact exchange is narrow or closed, as it is here, HSE06's electronic permittivity can be far off.", "The remaining notes are on the crystal's structure and ground state.", "The crystal's relaxation began in space group P-1 with 12 atoms in the primitive cell, and ended within 0.03 Å of the higher symmetry of space group C2/c."]}, "run_times": {"this_property": ["HSE06 single point (12 atoms, 24 k-points): 27 s on 16 vCPUs (Intel Xeon).", "HSE06 DFPT permittivity and Born charges with their ground state (12 atoms, 24 k-points): 13 min on 32 vCPUs (Intel Xeon).", "r²SCAN DFPT permittivity and Born charges with their ground state (12 atoms, 24 k-points): 76 s on 16 vCPUs (AMD EPYC).", "r²SCAN DFPT permittivity and Born charges with their ground state (12 atoms, 72 k-points, further k-points of its own for the field's response): 3.6 min on 16 vCPUs (Intel Xeon).", "HSE06 DFPT permittivity and Born charges with their ground state (12 atoms, 96 k-points, further k-points of its own for the field's response): 11 min on 32 vCPUs (Intel Xeon).", "Together these used 14 vCPU-hours."]}}